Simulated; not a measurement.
{"formula": "SrMnAl3", "space_group": "Pm-3m", "property": "magnetic ground state among collinear orders", "method": {"name": "r²SCAN", "program": "dft", "known_error": "On metals of V to Ni other than oxides and halides in our tests, it told rightly whether a magnet has a net moment or is an antiferromagnet in 82 of 96, made strong magnets' net moments 14% too large on average, and gave moments to 13 of 22 that have no magnetic order. Its competing phases and elements may have used any of our builds. Put on one zero, their energies agreed within 0.13 meV per atom in nine of ten, but about one magnetic run in fifty ended in another state."}, "notes": ["The moments are spins alone, and a site's is that within a sphere whose radius is about 0.4 of its atom's shortest bond.", "Plain r²SCAN's moments in the antiferromagnetic metals that we tested were about right where the measured ones are large, but 1 to 2 μB too high where those are about 2 μB or less. Plain r²SCAN also gives moments, small or large, to many metals that have no magnetic order."], "values": {"magnetic_order": "antiferromagnetic", "kind_of_order_is_decided_in_this_method": true, "net_moment_μB_per_formula_unit": 0.0, "site_moments_μB": {"Mn": [1.85, -1.85]}}, "structure": {"cell": {"a": 4.726}, "sites": [["Sr", "1a", 0, 0, 0], ["Mn", "1b", 0.5, 0.5, 0.5], ["Al", "3c", 0, 0.5, 0.5]], "relaxed_in": "r²SCAN", "starting_structure": "a calculated one from the Alexandria database"}, "ground_state": {"method": "r²SCAN", "program": "dft", "energy_above_hull_meV_per_atom": 139}, "notes_on_the_results": {"notes": ["Spins are opposed in all of the Mn–Mn pairs at 4.73 Å and in none at 6.68 Å. The spins form alternating (111) layers, 2.7 Å apart.", "This is the lowest state found from seven collinear starts. With the two compared states relaxed and with the full k-points, this state lies 146 meV per Mn below the state without moments."]}}